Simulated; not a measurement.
{"material": "Fm-3m ThSe(100) on P4/mmm MnIr(110)", "family": "joints between two conductors", "design": {"substrate": "MnIr", "film": "ThSe", "fit": 1}, "method": "One abrupt interface between two stoichiometric slabs in vacuum, at 0 K, with the film strained to the substrate. Indices are on the axes of each space group's standard setting. Each crystal was relaxed beforehand in r²SCAN+rVV10 in VASP. The learned potential PET-MAD ranked its faces and endings, and with D3 chose the arrangement, and but for magnetic metals and some other magnets set the film's thinning and inner displacements and each slab's far face, which DFT holds as they are. r²SCAN+rVV10 in our DFT code (PAW, 480 eV, dipole correction) relaxed up to 6 Å on each side of the interface, and the same atoms of each slab alone, for up to three pairs of endings. The values are those of the pair with the highest work of separation less the cost of its two cuts, which is the potential's less what the bare slabs gain in DFT.", "check_against_measurements": {"summary": "The works were compared with published values for 30 pairs. The 6 pairs of solid elements, whose values rest on estimated surface energies, were 0.27 J/m² off (root mean square), but the 24 of a metal on a carbide, nitride or boride, mostly measured as liquid drops and then raised by 28% (the median by which the solid metals' calculated surface energies exceed their liquids' measured surface tensions), were 1.3 J/m² too high on average, and their differences hardly beat predicting none (1.15 against 1.26 J/m²). The work functions of 41 faces, nearly all of elements, were 0.31 eV off, and 0.11 eV too low on average. Works between other compounds, and the distance, are unchecked. About a fifth of the library was added after this comparison: most of its magnets, ordered alloys and semimetals, every crystal of over 24 atoms, and those with Pr, Nd or a noble gas.", "properties": {"work of separation": {"bar": "missed, with an error in a change of 1.18 J/m², against a bar of 0.45 and 1.44 for predicting no change", "least_change_taken_as_resolved": "1.45 J/m²"}, "contact potential": {"bar": "missed, with an error in a change of 0.41 eV, against a bar of 0.30 and 0.82 for predicting no change", "least_change_taken_as_resolved": "0.45 eV"}}}, "warnings": ["r²SCAN often makes a magnetic metal's moments too large, as it may MnIr's.", "Nothing tests how far the two crystals would react in time, or whether this interface could be grown. Other faces, endings or oxygen contents can give very different values."], "substrate": {"formula": "MnIr", "space_group": "P4/mmm", "lattice_lengths_A": [2.728, 2.728, 3.598], "face": "(110)", "cells_in_the_ending": 1, "outer_planes_before_relaxing": "MnIr, MnIr at 1.9 Å", "on_the_relaxed_bare_face": "each element's outermost atom lies at a depth of 0.0 Å for Mn and 0.1 Å for Ir", "bare_work_function_eV": 4.88}, "film": {"formula": "ThSe", "space_group": "Fm-3m", "lattice_lengths_A": [5.926, 5.926, 5.926], "face": "(100)", "cells_in_the_ending": 1, "outer_planes_before_relaxing": "ThSe, ThSe at 3.0 Å", "on_the_relaxed_bare_face": "each element's outermost atom lies at a depth of 0.0 Å for Se and 0.7 Å for Th", "note": "The lattice lengths are the unstrained crystal's, and the bare levels the strained film's.", "bare_work_function_eV": 2.77}, "fit": "4 cells of ThSe(100) on 5 of MnIr(110), with [01-1] along [1-1-2], in 69.4 Å² and 92 atoms; the film is strained by +2.9% and −4.0% in the plane and +0.5% along its normal", "values": {"work_of_separation_J_per_m2": 2.65, "shortest_distance_across_A": 2.56, "contact_potential_eV": -2.11}, "standard_errors": {}, "definitions": {"work_of_separation_J_per_m2": "The energy to part the interface into two relaxed slabs, with the film still strained.", "shortest_distance_across_A": "The shortest distance between an atom of the substrate and one of the film.", "contact_potential_eV": "The film's work function less the substrate's, on the bare faces that join."}, "search": ["the learned potential PET-MAD, with D3's dispersion, relaxed 32 placings, and has a work of separation of 2.60 J/m² for this one", "MnIr ends, before relaxing and in one cell of its face, in MnIr, MnIr at 1.9 Å", "ThSe ends, before relaxing and in one cell of its face, in ThSe, ThSe at 3.0 Å", "MnIr's (110) is (100) on the fcc-like axes that are often used for it", "the potential has no spin, and was given V in place of Mn", "in the search, magnetic MnIr kept its bulk's structure throughout"], "other_endings": [], "bonding": "shortest distance across 2.56 Å (Se–Ir, the film's atom first); contacts within 1.17 times their covalent radii and 0.7 Å of both atoms' shortest: Se–Ir 4.3 per nm² at 2.56–2.67 Å, Se–Mn 5.8 per nm² at 2.62–3.00 Å, Th–Ir 10.1 per nm² at 2.64–3.25 Å, Th–Mn 8.6 per nm² at 2.79–3.34 Å", "magnetism": ["bulk MnIr is antiferromagnetic, with 3.4 µB on Mn, which came lowest from 6 collinear starts in VASP's r²SCAN before it was relaxed, by 252 meV for each magnetic atom; longer and non-collinear orders weren't tried, and the real crystal's may differ", "in our DFT code's spheres, which differ from VASP's, its magnetic atoms nearest the interface have 3.3 to 3.7 µB on Mn, against 3.9 µB on Mn at the bare face; inside the slab they have 3.4 µB on Mn", "MnIr's cells are counted as magnetic ones, and its slab's moments needn't cancel", "with spins started as in the bulk, the joined cell has 0.1 µB, and its parts 0.5"], "moments_of_the_structures_atoms_bohr_magnetons": [0.08, -3.87, 3.51, 0.13, 0.04, -3.36, 3.43, -0.01, -0.04, -3.48, 3.67, 0.02, 0.08, -3.87, 3.51, 0.12, 0.03, -3.36, 3.42, -0.02, -0.07, -3.44, 3.57, 0.06, 0.07, -3.87, 3.51, 0.12, 0.02, -3.36, 3.42, -0.05, -0.1, -3.46, 3.63, 0.11, 0.08, -3.86, 3.51, 0.12, 0.02, -3.35, 3.42, -0.02, -0.05, -3.42, 3.6, 0.01, 0.07, -3.86, 3.51, 0.12, 0.02, -3.37, 3.43, -0.05, -0.03, -3.46, 3.32, 0.14, -0.01, -0.0, 0.0, 0.0, 0.01, -0.0, -0.06, 0.02, 0.01, -0.0, 0.0, 0.0, 0.01, -0.0, -0.05, 0.01, 0.0, -0.0, -0.0, 0.0, 0.01, -0.0, -0.06, 0.01, -0.0, 0.0, 0.0, 0.0, -0.01, -0.0, -0.02, -0.0], "structure": {"cell_A": [[-7.196, 3.858, 0.0], [-3.598, -7.717, 0.0], [0.0, 0.0, 34.56]], "symbols": "Ir Mn Mn Ir Ir Mn Mn Ir Ir Mn Mn Ir Ir Mn Mn Ir Ir Mn Mn Ir Ir Mn Mn Ir Ir Mn Mn Ir Ir Mn Mn Ir Ir Mn Mn Ir Ir Mn Mn Ir Ir Mn Mn Ir Ir Mn Mn Ir Ir Mn Mn Ir Ir Mn Mn Ir Ir Mn Mn Ir Th Se Th Se Th Se Th Se Th Se Th Se Th Se Th Se Th Se Th Se Th Se Th Se Th Se Th Se Th Se Th Se", "substrate_atoms": 60, "positions_from_the_learned_potential_A": [[-5.4, -3.86, 6.52], [-7.2, -1.93, 6.52], [-7.2, -3.86, 8.44], [-5.4, -1.93, 8.44], [-5.4, -3.86, 10.37], [-7.2, -1.93, 10.37], [-7.2, -3.86, 12.3], [-5.4, -1.93, 12.3], [-5.4, -3.86, 14.23], [-7.2, -1.93, 14.23], [-7.2, -3.86, 16.16], [-5.4, -1.93, 16.16], [-5.4, 0.0, 6.52], [-7.2, 1.93, 6.52], [-7.2, 0.0, 8.44], [-5.4, 1.93, 8.44], [-5.4, 0.0, 10.37], [-7.2, 1.93, 10.37], [-7.2, 0.0, 12.3], [-5.4, 1.93, 12.3], [-5.4, 0.0, 14.23], [-7.2, 1.93, 14.23], [-7.2, 0.0, 16.16], [-5.4, 1.93, 16.16], [-1.8, -3.86, 6.52], [-3.6, -1.93, 6.52], [-3.6, -3.86, 8.44], [-1.8, -1.93, 8.44], [-1.8, -3.86, 10.37], [-3.6, -1.93, 10.37], [-3.6, -3.86, 12.3], [-1.8, -1.93, 12.3], [-1.8, -3.86, 14.23], [-3.6, -1.93, 14.23], [-3.6, -3.86, 16.16], [-1.8, -1.93, 16.16], [-1.8, 0.0, 6.52], [-7.2, -5.79, 6.52], [-3.6, 0.0, 8.44], [-5.4, -5.79, 8.44], [-1.8, 0.0, 10.37], [-7.2, -5.79, 10.37], [-3.6, 0.0, 12.3], [-5.4, -5.79, 12.3], [-1.8, 0.0, 14.23], [-7.2, -5.79, 14.23], [-3.6, 0.0, 16.16], [-5.4, -5.79, 16.16], [-9.0, -3.86, 6.52], [-3.6, -5.79, 6.52], [0.0, 0.0, 8.44], [-9.0, -1.93, 8.44], [-9.0, -3.86, 10.37], [-3.6, -5.79, 10.37], [0.0, 0.0, 12.3], [-9.0, -1.93, 12.3], [-9.0, -3.86, 14.23], [-3.6, -5.79, 14.23], [0.0, 0.0, 16.16], [-9.0, -1.93, 16.16], [-5.73, 0.88, 27.4], [-4.83, -2.02, 28.04], [-4.82, -1.95, 24.93], [-5.72, 0.94, 24.53], [-5.57, 0.83, 21.49], [-4.83, -2.13, 21.87], [-4.7, -1.7, 18.78], [-5.92, 1.09, 18.5], [-2.13, -1.05, 27.4], [-8.43, -0.09, 28.04], [-8.42, -0.02, 24.93], [-2.12, -0.98, 24.53], [-2.25, -0.83, 21.51], [-8.38, 0.19, 21.87], [-8.5, -0.14, 18.81], [-1.89, -0.98, 18.5], [-7.52, -2.98, 27.4], [-6.63, -5.87, 28.04], [-6.62, -5.81, 24.93], [-7.52, -2.91, 24.53], [-7.66, -2.76, 21.55], [-6.59, -5.61, 21.84], [-6.68, -5.92, 18.72], [-7.27, -3.02, 18.64], [-3.93, -4.91, 27.4], [-10.22, -3.95, 28.04], [-10.22, -3.88, 24.93], [-3.92, -4.84, 24.53], [-3.76, -4.99, 21.57], [-10.23, -4.08, 21.87], [-10.07, -3.59, 18.82], [-4.07, -4.61, 18.65]], "relaxed_positions_A": [[-5.4, -3.86, 6.52], [-7.2, -1.93, 6.52], [-7.2, -3.86, 8.44], [-5.4, -1.93, 8.44], [-5.4, -3.86, 10.37], [-7.2, -1.93, 10.37], [-7.18, -3.86, 12.3], [-5.4, -1.93, 12.31], [-5.39, -3.9, 14.28], [-7.25, -1.92, 14.22], [-7.18, -3.82, 16.14], [-5.38, -1.88, 15.99], [-5.4, 0.0, 6.52], [-7.2, 1.93, 6.52], [-7.2, 0.0, 8.44], [-5.4, 1.93, 8.44], [-5.4, 0.0, 10.37], [-7.2, 1.93, 10.37], [-7.21, -0.0, 12.32], [-5.4, 1.93, 12.29], [-5.38, 0.05, 14.23], [-7.23, 1.91, 14.23], [-7.18, -0.0, 16.13], [-5.37, 1.94, 16.24], [-1.8, -3.86, 6.52], [-3.6, -1.93, 6.52], [-3.6, -3.86, 8.44], [-1.8, -1.93, 8.44], [-1.8, -3.86, 10.37], [-3.6, -1.93, 10.37], [-3.6, -3.86, 12.31], [-1.8, -1.93, 12.29], [-1.83, -3.86, 14.3], [-3.56, -1.93, 14.19], [-3.65, -3.87, 16.24], [-1.82, -2.0, 16.23], [-1.8, 0.0, 6.52], [-7.2, -5.79, 6.52], [-3.6, 0.0, 8.44], [-5.4, -5.79, 8.44], [-1.8, 0.0, 10.37], [-7.2, -5.79, 10.37], [-3.6, 0.0, 12.29], [-5.39, -5.79, 12.3], [-1.82, 0.02, 14.24], [-7.19, -5.78, 14.26], [-3.58, 0.01, 16.15], [-5.37, -5.86, 16.24], [-9.0, -3.86, 6.52], [-3.6, -5.79, 6.52], [0.0, 0.0, 8.44], [-9.0, -1.93, 8.44], [-9.0, -3.86, 10.37], [-3.6, -5.79, 10.37], [0.0, 0.0, 12.31], [-9.0, -1.93, 12.3], [-8.97, -3.89, 14.25], [-3.56, -5.79, 14.24], [-0.0, -0.06, 15.94], [-9.06, -1.9, 16.32], [-6.15, 1.11, 27.32], [-5.26, -1.79, 27.97], [-5.25, -1.72, 24.86], [-6.15, 1.17, 24.46], [-6.09, 1.04, 21.49], [-5.2, -1.83, 21.8], [-5.38, -1.4, 18.59], [-6.31, 1.5, 18.57], [-2.56, -0.82, 27.32], [-8.85, 0.14, 27.97], [-8.85, 0.21, 24.86], [-2.55, -0.76, 24.46], [-2.6, -0.57, 21.5], [-8.89, 0.38, 21.83], [-8.86, 0.11, 18.74], [-2.52, -0.88, 18.52], [-7.95, -2.75, 27.32], [-7.06, -5.65, 27.97], [-7.05, -5.58, 24.86], [-7.95, -2.69, 24.46], [-8.01, -2.48, 21.5], [-7.1, -5.41, 21.78], [-7.03, -5.7, 18.63], [-7.92, -2.83, 18.55], [-4.36, -4.68, 27.32], [-10.65, -3.72, 27.97], [-10.65, -3.65, 24.86], [-4.35, -4.61, 24.46], [-4.29, -4.76, 21.54], [-10.58, -3.78, 21.78], [-10.79, -3.28, 18.65], [-4.49, -4.23, 18.7]], "largest_force_eV_per_A": 0.064}, "run_times": ["structure search with the learned potential PET-MAD and D3 (92 atoms): 107 s on 16 vCPUs (Intel Xeon).", "r²SCAN+rVV10 relaxation of a slab in our DFT code, 4 runs (32 to 92 atoms): 44 to 3,737 s each on 16 vCPUs (Intel Xeon).", "r²SCAN+rVV10 single point of a slab in our DFT code (92 atoms): 311 s on 60 vCPUs (AMD EPYC).", "r²SCAN+rVV10 single point of a slab in our DFT code, 2 runs (32 to 60 atoms): 61 to 75 s each on 16 vCPUs (Intel Xeon)."]}